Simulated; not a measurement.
{"film": "amorphous In–Ga–Zn oxide (In:Ga:Zn = 10:1:1)", "defect": "one Cl in place of an O", "series": "Cl atoms in place of O in amorphous In–Ga–Zn oxide (In:Ga:Zn = 10:1:1), from site to site", "method": "Plane-wave PAW DFT in our DFT code, at the one k-point (¼, ¼, ¼) and at the film's own fixed lattice. r²SCAN found the structures, with the middle of a smooth cutoff at 330 eV in the searches and then at 540 eV. HSE06, DD-PBE0 and HISS are single points at those structures, at 510 eV. DD-PBE0 has 1/ε∞ = 0.25 of exact exchange, by the film's calculated ε∞, and HISS is a double range-separated hybrid. An even number of electrons was relaxed without spin, and then tested for a lower magnetic state in r²SCAN, but not in the hybrids. \"HSE06, relaxed\" is no single point, but has each structure converged again in HSE06. At each charge DFT relaxed starting structures about the site. Where a first round of those gave a form of the wanted sort, with an even number of electrons, a learned potential proposed more. The lowest form of that sort was taken, which needn't be the lowest in the cell. Where hops were searched, it then settled, step by step, into any lower minimum that it reaches with its charge kept, either over less than 0.2 eV or, if that minimum is no hop away, by a way no higher than its lowest hop. The film wasn't annealed about it. At +1 it's the ion Cl⁻ at the chosen O's site, or within 2.5 Å of it. At −1, r²SCAN searched for a form that traps two further electrons on metals, of which one lies within 4.2 Å of that site or of the ion. Where there is none, or the level (+1/−1) lies over the conduction edge, it's a shallow donor as far as this search shows, and any such trap is at most metastable. Its starts had the ion at or beside its site, so that form and level are for an ion that has had no time to diffuse away. Parting into a neutral vacancy and a distant ion is often lower, and is estimated apart, where both were calculated. That adds the vacancy's formation energy to that of the added ion that is its cell's lowest in r²SCAN, with no interaction or barrier. Charge 0 wasn't searched, since all three traps of one electron that we tested gave it to the band in a larger cell. A formation energy has the Fermi level at the same method's conduction edge, counts Cl from ½Cl₂ and O from ½O₂ at rest, and has Kumagai and Oba's correction for a charge's images. A level (q/q′) is the Fermi level at which those charges' lowest forms tie. Unless they say otherwise, levels are counted from the same method's conduction edge in the perfect cell, with its atoms at rest, so a positive one is in the band. The valence edge is that cell's highest filled level, and a level under it means that the holes would rather be in the band. Two charges' forms may lie at different places, and what is calculated from both then includes the energy of that move. The edges are from a 2×2×2 mesh through Γ. Electrons that spread over more than a quarter of the atoms are the band's, and give no value. Atoms' charges and spins, lengths and harmonic wavenumbers are r²SCAN's, the last with all but the defect's own atoms held. A free energy adds the ideal gases, those atoms' modes and an O₂'s spin states, less the chosen O's three modes for each O of the film that those atoms include or replace, and no other change in the film's vibrations or edges. To see whether the glass itself had relaxed, each of r²SCAN's forms was undone and relaxed, which can miss a gain. A form one hop away wasn't, and may include one. It's the end of a hop that was recorded, and others may end lower. In, Ga and Zn count as bonded to O, F or N within 2.65, 2.35 and 2.5 Å, and to Cl within 0.35 more. Two anions are bonded within 2.1 Å, or 2.3 with Cl. A metal's count of O leaves out an added O₂. Its bond to O is broken or made if it passes that length by 0.15 Å on both sides. Coordinates are in Å from the middle of the defect's anions, or from the O that has most of a lone hole, as are a form's distances to the chosen site and to other forms. The film's change leaves out any atom that is added or taken out, with its bonds.", "film's_making": "The film is modelled by 7 cubic, periodic and stoichiometric cells of 177 atoms, with no surface and no hydrogen of their own. A learned potential cooled each from a melt, at 30 K/ps from 1,900 to 700 K, at no pressure. Most compositions were cooled more slowly, but those like this one then tend to crystallise. 1 more of this film's cells was dropped for beginning to crystallise. r²SCAN relaxed the cells to zero pressure, though a cube keeps a shear stress of about 1 GPa, and aged them: it put a vacancy (neutral, and +2) or a proton at each O, or a hydride beside each metal atom, relaxed, undid that and relaxed again, and kept any form that was over 0.04 eV lower with no O–O or metal–metal bond. A wider search can still find lower ones. A sputtered or ALD film isn't made so, and its structure may differ.", "known_errors": "At 30 sites of ten such defects in three compositions, r²SCAN's search was repeated with up to twice the starts and other random shakes. Of their 55 forms, 51 kept their energy within 0.05 eV. The other four differed by 0.3 to 0.5 eV (20 to 35% of r²SCAN's mean gap), two each way, so a search can miss a lower form. The two that fell were among the five traps beside F or Cl, so the level (+1/−1) may well be too high, there by 0.15 eV. In cells four times as large, relaxed again in r²SCAN at the lower cutoff and with no new search, 55 formation energies moved by 0.13 eV, and 39 levels by 0.12 (root mean squares; both about 9% of that gap). Those of charged added O, of two holes and of two trapped electrons moved by up to 0.5. At the same structures, 16 r²SCAN levels differed in VASP by 0.04 eV, and 47 formation energies by 0.08 (root mean squares; 3 and 6% of that gap). At 15 sites this defect's formation energy at +1 was higher there, by 0.13 eV (9%) on average, for a reason that we haven't traced. From each method's conduction edge, 27 two-electron levels of added O, and of N, F or Cl in an O's place, lay on average 0.60 eV higher in r²SCAN than in the RPA with G₀W₀'s edge, and 0.42 higher in HSE06 (20 and 14% of G₀W₀'s gap). DD-PBE0's and HISS's differed from the RPA's by 2 and 4% of it (root mean squares).", "lab_check": "No energy or level of this defect in an amorphous film was compared with a measurement, so those and their trends with composition are unchecked. In crystals, the enthalpies of making ZnCl₂, GaCl₃ and InCl₃ from their metals' oxides and Cl₂, with O₂ given off, were compared with measured ones, at 298 K and with r²SCAN's harmonic modes. HSE06's were 0.06 eV off for each Cl (a root mean square; 25% of these small enthalpies), within our bar of 0.2 eV, r²SCAN's 28%, DD-PBE0's 24% and HISS's 9%. HSE06's changes between metals were off by 12% of the measured changes, within our bar of 50%. None has dispersion, which would lower these open crystals, so errors may cancel there. HSE06's gap of amorphous InGaZnO₄ is 21% under measured ones, and DD-PBE0's and HISS's are 8 to 9% over.", "cell": {"atoms": "In60 Ga6 Zn6 O105", "side_Å": 13.34, "film's_density_g/cm³": 6.57}, "site": "cell 1, site 141 (In4), an O that was chosen at random, apart from its cell's others", "that_O_in_the_perfect_film": {"its_metals_(and_how_many_O_each_has)": "In at 2.15 Å (5 O), In at 2.15 Å (5 O), In at 2.21 Å (6 O), In at 2.21 Å (6 O)", "Bader_charge_e": -1.3, "electron's_potential_energy_over_the_mean_at_O_eV": -0.6, "atoms_within_3.5_Å_of_it_xyz": "O 0.00 0.00 0.00; In -0.10 -1.76 -1.23; In 1.39 1.31 -1.00; In -1.67 0.99 1.05; In 0.95 -0.94 1.76; O 1.47 -2.33 0.06; O -0.63 0.24 2.81; O -0.26 2.22 -1.93; O -2.80 0.99 -0.81; O -0.77 2.93 0.81; O -1.75 -0.92 -2.50; O 2.73 -0.10 -1.70; O -2.86 -0.88 1.26; O 2.93 -0.38 1.38; In -3.08 -1.23 -0.84; O -1.72 -2.95 -0.63; O -0.31 -2.61 2.28"}, "cell's_gap_eV": {"r²SCAN": 1.03, "HSE06": 2.08, "DD-PBE0": 2.76, "HISS": 2.98, "HSE06, relaxed": 2.15}, "calculated_static_permittivity_in_the_correction": 14.6, "charges": [{"charge": "+1", "starting_structures": "25", "it_is": "a chloride ion", "its_anions": [{"atom": "Cl", "its_metals_(and_how_many_O_each_has)": "In at 2.48 Å (5 O), In at 2.54 Å (4 O), In at 2.55 Å (5 O), In at 2.57 Å (5 O)", "Bader_charge_e": -0.64}], "from_the_chosen_site_Å": 0.16, "film's_change": {"furthest_move": "O by 0.48 Å", "bonds_made": "1 In–O"}, "atoms_within_3.5_Å_xyz": "Cl 0.00 0.00 0.00; In 1.68 1.38 -1.19; In -0.18 -2.24 -1.17; In -1.85 1.07 1.39; In 1.06 -1.13 2.05; O 1.48 -2.39 0.17; O -0.16 2.24 -1.79; O -2.75 1.00 -0.62; O -0.59 0.17 2.94; O -1.72 -1.01 -2.32; O -0.80 2.92 1.02; O -2.88 -0.84 1.45; In -3.08 -1.19 -0.66; O 2.97 -0.48 1.55; In -1.81 1.18 -2.67", "its_own_atoms'_wavenumbers_cm⁻¹": [291, 282, 220], "formation_energy_eV": {"r²SCAN": 2.47, "HSE06": 2.68, "DD-PBE0": 2.98, "HISS": 3.16, "HSE06, relaxed": 2.71}, "of_which_the_images'_correction_in_r²SCAN_eV": 0.08, "to_add_for_a_free_energy_eV": {"against": "1 bar of Cl₂ and 0.2 bar of O₂", "100 °C": -0.02, "250 °C": -0.03}}, {"charge": "−1", "starting_structures": "31, of which 31 shared their charge with a band, or had no bond to hold it", "no_form": "r²SCAN found none here, and the hybrids weren't tried."}], "levels_from_the_conduction_edge_eV": "None was found: in r²SCAN no form kept further electrons at the defect, so there it's probably a shallow donor.", "formation_energy_of_this_site's_bare_vacancy,_before_any_settling_elsewhere,_by_charge_eV": {"+2": {"r²SCAN": 3.92, "HSE06": 4.04, "DD-PBE0": 4.66, "HISS": 5.2, "HSE06, relaxed": 4.09}, "0": {"r²SCAN": 4.02, "HSE06": 3.74, "DD-PBE0": 3.76, "HISS": 4.21, "HSE06, relaxed": 3.73}}, "energy_of_filling_it_from_½Cl₂,_with_electrons_at_the_conduction_edge_eV": {"from charge 0 to +1": {"r²SCAN": -1.55, "HSE06": -1.06, "DD-PBE0": -0.79, "HISS": -1.05, "HSE06, relaxed": -1.02}, "from charge +2 to +1": {"r²SCAN": -1.45, "HSE06": -1.36, "DD-PBE0": -1.69, "HISS": -2.04, "HSE06, relaxed": -1.38}}, "if_it_parts_into_that_vacancy_and_a_distant_ion": {"added_ions_compared_in_this_cell": 1, "formation_energy_of_the_lowest_at_−1_eV": {"r²SCAN": -1.53, "HSE06": -1.21, "DD-PBE0": -1.53, "HISS": -1.67, "HSE06, relaxed": -1.26}, "its_sum_with_the_neutral_vacancy's_eV": {"r²SCAN": 2.49, "HSE06": 2.53, "DD-PBE0": 2.23, "HISS": 2.54, "HSE06, relaxed": 2.47}, "level_(+1/−1)_with_that_sum,_from_the_conduction_edge_eV": {"r²SCAN": 0.01, "HSE06": -0.07, "DD-PBE0": -0.37, "HISS": -0.31, "HSE06, relaxed": -0.12}}, "note_on_the_runs": "A run of rough relaxations has up to four, with the time of all and the steps of the longest.", "run_times": ["rough r²SCAN relaxations of a search, in our DFT code, 17 runs (177 atoms): 93 to 1,153 s each on 4 vCPUs (AMD EPYC, Intel Xeon).", "relaxations with a learned potential, and not DFT (177 atoms): 7 s on one shared H100.", "r²SCAN relaxation and single point, in our DFT code (177 atoms): 317 s on 8 vCPUs (AMD EPYC 9755).", "single points in HSE06, DD-PBE0, HISS, with the search for lower states, in our DFT code (177 atoms): 46 s on one H100.", "HSE06 relaxation and single point, in our DFT code (177 atoms): 39 s on one H100.", "r²SCAN force constants by finite differences, in our DFT code, 2 runs (177 atoms): 310 to 545 s each on 8 vCPUs (AMD EPYC, AMD EPYC 9755).", "the molecule Cl₂ in each method, with its modes, in our DFT code (2 atoms): 186 s on 8 vCPUs (Intel Xeon).", "the molecule O₂ in each method, in our DFT code (2 atoms): 82 s on one H200.", "rough r²SCAN relaxations of a search, in our DFT code (177 atoms): 66 s on 8 vCPUs (AMD EPYC).", "r²SCAN relaxation and single point, in our DFT code (177 atoms): 14 s on one H200.", "single points in HSE06, DD-PBE0, HISS, with the search for lower states, in our DFT code (177 atoms): 46 s on one H200.", "HSE06 relaxation and single point, in our DFT code (177 atoms): 21 s on one H200.", "single points in r²SCAN, HSE06, DD-PBE0, HISS, with the search for lower states, in our DFT code (177 atoms): 138 s on one H200.", "single points in HSE06, with the search for lower states, in our DFT code (177 atoms): 45 s on one H200."]}